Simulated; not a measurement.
{"formula": "Y2MnTe4", "space_group": "Fd-3m", "property": "Bader charges", "method": {"name": "r²SCAN+rVV10, with Bader's analysis of the density", "program": "our DFT code", "known_error": "In our tests on over 100 crystals, our DFT code's and VASP's mean charges of an element differed by 0.01 e in the median, and by about 0.3 e at most, in perchlorates, where our DFT code's match a calculation with all the electrons."}, "notes": ["A Bader charge is not an oxidation state: in a salt it's usually smaller, and in an alloy it also counts how the atoms share the space.", "Our own script averages the atoms' charges, and gives any maximum of the density on a bond between two like atoms of a non-metal or metalloid to those atoms.", "The values leave out spin–orbit coupling.", "The remaining notes are on the crystal's structure and ground state.", "Without a U, the gap in r²SCAN+rVV10 of a compound with moments on an open d shell can be several times too narrow.", "With spin–orbit coupling a gap in r²SCAN+rVV10 is usually too narrow, so it needn't be nearer the real one than the gap without.", "r²SCAN+rVV10 can choose the wrong magnetic order, or give one to a crystal that really has none."], "caution": "The crystal's structure or ground state is in some doubt; see the notes after the results.", "values": {"mean_charges_e": {"Y": 1.87, "Mn": 1.03, "Te": -1.19}, "mean_basin_volumes_Å3": {"Y": 16.3, "Mn": 17.7, "Te": 46.9}}, "structure": {"origin_choice": 2, "cell": {"a": 12.391}, "sites": [["Y", "16c", 0, 0, 0], ["Mn", "8b", 0.375, 0.375, 0.375], ["Te", "32e", 0.2476, 0.2476, 0.2476]], "relaxed_in": "r²SCAN+rVV10", "starting_structure": "a calculated one from the Alexandria database"}, "ground_state": {"method": "r²SCAN+rVV10", "program": "our DFT code", "energy_above_hull_meV_per_atom": 28, "magnetic_order": "antiferromagnetic"}, "notes_on_the_results": {"notes": ["The remaining notes are on the crystal's structure and ground state.", "The ground state's band edges weren't searched for again with spin–orbit coupling, so its gap with that may be too wide."]}, "run_times": {"this_property": ["Our DFT code, r²SCAN+rVV10 single point with Bader charges (28 atoms, 64 k-points, spin-polarised): 74 s on 16 vCPUs (AMD EPYC)."]}}